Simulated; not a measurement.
{"formula": "Ge3As2P", "space_group": "C2/m", "property": "infrared spectrum", "method": {"name": "r²SCAN+rVV10, from the harmonic vibrations at Γ and the Born charges, with the response to a field in r²SCAN", "program": "dft", "known_error": "In our tests of r²SCAN on 200 measured infrared and Raman lines of 41 crystals, half of the frequencies were within 1.6% and nine in ten within 7%, soft ones worst, but no intensity was compared with a measurement."}, "notes": ["By symmetry, the optical modes are 12Ag + 6Bg, seen in Raman spectra alone; and 5Au + 10Bu, seen in infrared spectra alone.", "Only a few kinds of bond are examined in naming a mode's motion, so it may also stretch others.", "The lines are at their harmonic, transverse frequencies. Stability away from Γ wasn't calculated. Intensities are areas, averaged over directions and for a mole of the formula as it's written. A relative one has the largest as 100, and is null where symmetry forbids the line. Brackets give the direction of the field that is absorbed. Only the main shares of the kinetic energy are given."], "caution": "The crystal's structure or ground state is in some doubt; see the notes after the results.", "values": {"infrared_active_lines": 15, "strongest_line_cm-1": 342, "its_intensity_km_per_mol": 163, "total_intensity_km_per_mol": 501, "highest_polar_longitudinal_frequency_cm-1": 374, "lines": [{"frequency_cm-1": 61, "symmetry": "Bu (⊥ b)", "relative_intensity": 0, "raman_active": false, "kinetic_energy": "Ge 54%, As 41%"}, {"frequency_cm-1": 62, "symmetry": "Ag", "relative_intensity": null, "raman_active": true, "kinetic_energy": "Ge 56%, As 38%"}, {"frequency_cm-1": 65, "symmetry": "Bg", "relative_intensity": null, "raman_active": true, "kinetic_energy": "Ge 50%, As 48%"}, {"frequency_cm-1": 79, "symmetry": "Ag", "relative_intensity": null, "raman_active": true, "kinetic_energy": "As 51%, Ge 47%"}, {"frequency_cm-1": 81, "symmetry": "Au (∥ b)", "relative_intensity": 0, "raman_active": false, "kinetic_energy": "Ge 52%, As 45%"}, {"frequency_cm-1": 86, "symmetry": "Bg", "relative_intensity": null, "raman_active": true, "kinetic_energy": "Ge 53%, As 42%"}, {"frequency_cm-1": 97, "symmetry": "Bg", "relative_intensity": null, "raman_active": true, "kinetic_energy": "Ge 67%, P 19%"}, {"frequency_cm-1": 106, "symmetry": "Ag", "relative_intensity": null, "raman_active": true, "kinetic_energy": "As 49%, Ge 44%"}, {"frequency_cm-1": 106, "symmetry": "Au (∥ b)", "relative_intensity": 0, "raman_active": false, "kinetic_energy": "Ge 65%, As 19%, P 16%"}, {"frequency_cm-1": 118, "symmetry": "Ag", "relative_intensity": null, "raman_active": true, "kinetic_energy": "Ge 63%, As 23%"}, {"frequency_cm-1": 131, "symmetry": "Bu (⊥ b)", "relative_intensity": 9, "raman_active": false, "kinetic_energy": "Ge 67%, As 31%"}, {"frequency_cm-1": 155, "symmetry": "Bu (⊥ b)", "relative_intensity": 2, "raman_active": false, "kinetic_energy": "As 47%, Ge 39%"}, {"frequency_cm-1": 177, "symmetry": "Ag", "relative_intensity": null, "raman_active": true, "kinetic_energy": "As 84%"}, {"frequency_cm-1": 182, "symmetry": "Ag", "relative_intensity": null, "raman_active": true, "kinetic_energy": "Ge 41%, P 30%, As 28%"}, {"frequency_cm-1": 193, "symmetry": "Bu (⊥ b)", "relative_intensity": 15, "raman_active": false, "kinetic_energy": "As 56%, Ge 35%", "motion": "stretches Ge–As"}, {"frequency_cm-1": 213, "symmetry": "Bu (⊥ b)", "relative_intensity": 17, "raman_active": false, "kinetic_energy": "As 49%, Ge 35%, P 16%"}, {"frequency_cm-1": 240, "symmetry": "Ag", "relative_intensity": null, "raman_active": true, "kinetic_energy": "As 49%, Ge 46%", "motion": "stretches Ge–As"}, {"frequency_cm-1": 246, "symmetry": "Au (∥ b)", "relative_intensity": 2, "raman_active": false, "kinetic_energy": "Ge 50%, As 50%", "motion": "stretches Ge–As"}, {"frequency_cm-1": 249, "symmetry": "Bg", "relative_intensity": null, "raman_active": true, "kinetic_energy": "Ge 52%, As 48%", "motion": "stretches Ge–As"}, {"frequency_cm-1": 251, "symmetry": "Bu (⊥ b)", "relative_intensity": 9, "raman_active": false, "kinetic_energy": "Ge 56%, As 34%", "motion": "stretches Ge–As"}, {"frequency_cm-1": 256, "symmetry": "Au (∥ b)", "relative_intensity": 55, "raman_active": false, "kinetic_energy": "Ge 51%, As 49%", "motion": "stretches Ge–As"}, {"frequency_cm-1": 256, "symmetry": "Bg", "relative_intensity": null, "raman_active": true, "kinetic_energy": "Ge 52%, As 48%", "motion": "stretches Ge–As"}, {"frequency_cm-1": 267, "symmetry": "Ag", "relative_intensity": null, "raman_active": true, "kinetic_energy": "Ge 70%, As 27%", "motion": "stretches Ge–As"}, {"frequency_cm-1": 271, "symmetry": "Bu (⊥ b)", "relative_intensity": 16, "raman_active": false, "kinetic_energy": "Ge 68%, As 30%", "motion": "stretches Ge–As"}, {"frequency_cm-1": 279, "symmetry": "Bu (⊥ b)", "relative_intensity": 8, "raman_active": false, "kinetic_energy": "Ge 65%, As 33%", "motion": "stretches Ge–As"}, {"frequency_cm-1": 283, "symmetry": "Ag", "relative_intensity": null, "raman_active": true, "kinetic_energy": "Ge 71%, As 29%", "motion": "stretches Ge–As"}, {"frequency_cm-1": 292, "symmetry": "Ag", "relative_intensity": null, "raman_active": true, "kinetic_energy": "Ge 78%, As 20%", "motion": "stretches Ge–As"}, {"frequency_cm-1": 331, "symmetry": "Bu (⊥ b)", "relative_intensity": 8, "raman_active": false, "kinetic_energy": "P 62%, Ge 35%", "motion": "stretches Ge–P"}, {"frequency_cm-1": 342, "symmetry": "Au (∥ b)", "relative_intensity": 100, "raman_active": false, "kinetic_energy": "P 73%, Ge 27%", "motion": "stretches Ge–P"}, {"frequency_cm-1": 346, "symmetry": "Bg", "relative_intensity": null, "raman_active": true, "kinetic_energy": "P 74%, Ge 26%", "motion": "stretches Ge–P"}, {"frequency_cm-1": 357, "symmetry": "Ag", "relative_intensity": null, "raman_active": true, "kinetic_energy": "P 58%, Ge 41%", "motion": "stretches Ge–P"}, {"frequency_cm-1": 360, "symmetry": "Ag", "relative_intensity": null, "raman_active": true, "kinetic_energy": "P 65%, Ge 34%", "motion": "stretches Ge–P"}, {"frequency_cm-1": 370, "symmetry": "Bu (⊥ b)", "relative_intensity": 66, "raman_active": false, "kinetic_energy": "P 63%, Ge 37%", "motion": "stretches Ge–P"}]}, "structure": {"cell": {"a": 15.843, "b": 3.729, "c": 9.525, "beta": 103.19}, "sites": [["Ge", "4i", 0.0681, 0, 0.0917], ["Ge", "4i", 0.2554, 0, 0.709], ["Ge", "4i", 0.3701, 0, 0.5745], ["As", "4i", 0.0331, 0, 0.3331], ["As", "4i", 0.3419, 0, 0.9566], ["P", "4i", 0.339, 0, 0.3226]], "relaxed_in": "r²SCAN+rVV10", "starting_structure": "a calculated one, made by putting other elements into a structure from the Materials Project or the Crystallography Open Database and relaxing it with the learned potential PET-OMat"}, "ground_state": {"method": "r²SCAN+rVV10", "program": "dft", "energy_above_hull_meV_per_atom": 1, "magnetic_order": "none"}, "notes_on_the_results": {"notes": ["The Born charges, as means over directions and each element's atoms, are 1.12 for Ge, −1.06 for As and −1.25 for P. A line's dipole needn't follow from the mean Born charges, since their principal values run from 0.15 to 1.76 for Ge, from −1.65 to −0.30 for As and from −1.83 to −0.25 for P.", "The remaining notes are on the crystal's structure and ground state.", "At its size, the gap in r²SCAN+rVV10 is typically 20 to 40% too narrow, by our tests, and can be under half the real one."]}, "run_times": {"this_property": ["r²SCAN+rVV10 finite-difference Γ-point phonons with their ground state (12 atoms, 144 k-points): 1.8 min on 16 vCPUs (AMD EPYC).", "r²SCAN DFPT permittivity and Born charges with their ground state (12 atoms, 144 k-points, further k-points of its own for the field's response): 1.8 min on 16 vCPUs (AMD EPYC).", "Together these used 58 vCPU-minutes."]}}